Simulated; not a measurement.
{"formula": "Ni2ScSbO6", "space_group": "R3", "property": "dielectric response", "method": {"name": "PBEsol+U (U = 6.2 eV on Ni) perturbation theory, at 0 K, in its magnetic order", "program": "dft", "known_error": "In our tests of PBEsol on magnetic insulators, nearly all with a U, the electronic permittivity was typically 17% above the measured one (17 crystals, whose mean errors ran from 5 to 40%), and the static one typically 15% off, mostly too high, and at worst by about 43% (19, many measured at room temperature)."}, "notes": ["The indices and the reflectance, at normal incidence, hold well below the gap and above the vibrations, and the polarisability is by Clausius and Mossotti's relation. A single permittivity is a mean over directions, and the single index and the reflectance follow from the mean electronic permittivity. The principal indices are listed lowest first, and the birefringence is their spread.", "Tensors have x along a and y in the plane of a and b, and a Born tensor is that of the atom at its site's listed position, with a row for each direction of the field. An element's sites are numbered in the structure's order.", "The listed frequencies are harmonic, at Γ and transverse, with each degenerate set given once. Stability away from Γ wasn't calculated.", "The static permittivity is for a cell that keeps its shape, so it leaves out any part from a piezoelectric strain.", "The values leave out spin–orbit coupling.", "The remaining notes are on the crystal's structure and ground state.", "In our tests on oxides of divalent Mn or Ni, the gap in r²SCAN with a U was mostly too narrow, by up to 1.8 eV.", "r²SCAN+U can choose the wrong magnetic order, or give one to a crystal that really has none."], "values": {"static_permittivity": 12.9, "electronic_permittivity": 4.79, "ionic_permittivity": 8.11, "refractive_index": 2.19, "principal_refractive_indices": [2.174, 2.196, 2.196], "birefringence": 0.022, "reflectance_below_the_gap": 0.139, "electronic_polarisability_Å3_per_formula_unit": 14.5, "static_permittivity_tensor": [[12.5, 0, 0], [0, 12.5, 0], [0, 0, 13.7]], "electronic_permittivity_tensor": [[4.82, 0, 0], [0, 4.82, 0], [0, 0, 4.72]], "born_charges_e": [{"site": "Ni1", "mean": 1.97, "tensor": [[2.07, -0.02, 0], [0.02, 2.07, 0], [0, 0, 1.78]]}, {"site": "Ni2", "mean": 2.02, "tensor": [[1.97, 0.06, 0], [-0.06, 1.97, 0], [0, 0, 2.14]]}, {"site": "Sc", "mean": 4.13, "tensor": [[4.18, -0.45, 0], [0.45, 4.18, 0], [0, 0, 4.05]]}, {"site": "Sb", "mean": 4.87, "tensor": [[4.85, 0.32, 0], [-0.32, 4.85, 0], [0, 0, 4.9]]}, {"site": "O1", "mean": -2.14, "tensor": [[-1.9, 0, 0.33], [-0.08, -2.39, -0.5], [0.38, -0.54, -2.14]]}, {"site": "O2", "mean": -2.19, "tensor": [[-2.38, 0.28, -0.28], [0.31, -2.04, 0.58], [-0.28, 0.7, -2.15]]}], "infrared_active_frequencies_cm-1": [177, 211, 224, 232, 273, 291, 298, 334, 344, 389, 407, 433, 461, 518, 540, 583, 616, 686], "permittivity_that_each_adds": [0.01, 0.04, 0.16, 0.67, 0.05, 1.83, 0.97, 0.43, 0.19, 0.01, 1.72, 0.37, 0.73, 0.15, 0.24, 0.29, 0.27, 0.0], "other_optical_frequencies_cm-1": [], "highest_polar_longitudinal_frequency_cm-1": 697}, "measured": ["Measured: highest zone-centre phonon 723 cm⁻¹ (polycrystal, unpolarised Raman)."], "structure": {"cell": {"a": 5.174, "c": 14.067}, "sites": [["Ni", "3a", 0, 0, 0], ["Ni", "3a", 0, 0, 0.4951], ["Sc", "3a", 0, 0, 0.2033], ["Sb", "3a", 0, 0, 0.6967], ["O", "9b", 0.0298, 0.3472, 0.7642], ["O", "9b", 0.0375, 0.6667, 0.269]], "relaxed_in": "r²SCAN+U (U = 2.4 eV on Ni)", "starting_structure": "a calculated one from the Materials Project"}, "ground_state": {"method": "r²SCAN+U", "program": "dft", "energy_above_hull_meV_per_atom": 0, "magnetic_order": "ferrimagnetic"}, "notes_on_the_results": {"notes": ["Perturbation theory here doesn't take r²SCAN+U with spin, so the crystal was relaxed again in PBEsol+U, with a U of 6.2 eV on Ni. These results are for that crystal, and the structure that is given is the one from which it began. The new cell is 0.1% smaller, and its gap on the k-mesh is 2.99 eV.", "Of the 8.11 that the ions add to the mean permittivity, 1.83 comes from the vibration at 291 cm⁻¹ (kinetic energy 57% O, 25% Sc and 17% Ni), 1.72 from that at 407 cm⁻¹ (87% O) and 0.97 from that at 298 cm⁻¹ (51% O, 24% Ni and 17% Sc). The lowest vibration that adds 0.1 or more is at 224 cm⁻¹ (53% Ni, 28% Sc and 16% Sb), and adds 0.16. The polar vibrations' mean frequency, weighted by what each adds and taken over inverse squares, is 332 cm⁻¹.", "The lowest optical vibration's kinetic energy is 69% Ni and 18% Sb, and the highest one's 100% O.", "The remaining notes are on the crystal's structure and ground state.", "Its opposed Ni moments are equal, as in an antiferromagnet, and it counts as ferrimagnetic only because no symmetry relates their sites."]}, "run_times": {"this_property": ["PBEsol+U single point, 2 runs (10 atoms, spin-polarised): 11 s (98 k-points) and 32 s (7×7×7 k-mesh) on 4 vCPUs.", "PBEsol+U relaxation (10 atoms, 98 k-points, spin-polarised, 6 steps): 38 s on 4 vCPUs (Intel Xeon).", "PBEsol+U single point with band energies, 3 runs (10 atoms, 7×7×7 k-mesh, spin-polarised): from 25 s (bands at 15 k-points) to 62 s (bands at 18 k-points) on 4 vCPUs, summing to 2.2 min.", "PBEsol+U DFPT Γ-point phonons, permittivity and Born charges with their ground state (10 atoms, 98 k-points, 128-point k-mesh for the field's response in a reduced basis, spin-polarised): 5.1 min on 16 vCPUs (Intel Xeon).", "Together these used 96 vCPU-minutes."]}}